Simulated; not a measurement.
{"formula": "Ti4PtN2", "space_group": "Cmcm", "property": "plasma frequency and Fermi velocity", "method": {"name": "r²SCAN", "program": "The DFT code and BoltzTraP2 26.3.1", "known_error": "In our tests on 28 metals, its plasma frequencies missed the measured ones by 13% in the median and were mostly too high, most of all in the magnets Fe and FeSn, at 1.7 and 2.6 times the measured."}, "notes": ["BoltzTraP2 interpolated the bands from 574 irreducible k-points. The sums over the Fermi surface are at 300 K, without spin–orbit coupling. The plasma frequency is Drude's, unscreened. All electrons are taken to have one mean free path λ, which isn't calculated. Correlations that make electrons heavier are left out."], "values": {"plasma_frequency_eV": 3.55, "rms_fermi_velocity_1e5_m_per_s": 3.31, "resistivity_times_mean_free_path_1e-16_ohm_m2": 13.5, "lowest_plasma_frequency_eV": 2.32, "highest_plasma_frequency_eV": 4.68, "resistivity_times_mean_free_path_along_best_axis_1e-16_ohm_m2": 8.34, "resistivity_times_mean_free_path_along_worst_axis_1e-16_ohm_m2": 26.2}, "structure": {"cell": {"a": 3.072, "b": 10.404, "c": 10.959}, "sites": [["Ti", "4a", 0, 0, 0], ["Ti", "4c", 0, 0.4138, 0.25], ["Ti", "8f", 0, 0.2605, 0.6038], ["Pt", "4c", 0, 0.1082, 0.25], ["N", "8f", 0, 0.3663, 0.0591]], "relaxed_in": "r²SCAN", "starting_structure": "a calculated one from the Alexandria database"}, "ground_state": {"method": "r²SCAN", "program": "dft", "energy_above_hull_meV_per_atom": 50, "magnetic_order": "none"}, "notes_on_the_results": {"notes": ["The plasma frequency is 4.68 eV along a, 3.25 along b and 2.32 along c, with a root mean square of 3.55. On their own k-mesh, these sums have 0.55 states per eV and atom at the Fermi level.", "The resistivity times λ is 8.34 × 10⁻¹⁶ Ω m² along a, 15.4 along b and 26.2 along c, with a harmonic mean of 13.5."]}, "run_times": {"this_property": ["r²SCAN single point with band energies, 5 runs (14 atoms, 324 k-points): from 12 s (bands at 96 k-points) to 33 s (bands at 320 k-points) on 16 vCPUs (AMD EPYC), summing to 2.0 min.", "BoltzTraP2, band interpolation and Boltzmann transport, 3 runs (14 atoms, 8 bands): from 3 s (96 irreducible k-points) to 6 s (220 irreducible k-points) on 4 vCPUs, summing to 13 s.", "Together these used 33 vCPU-minutes."]}}